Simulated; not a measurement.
{"formula": "HfMn2Pt9", "space_group": "P4/mmm", "property": "electric field gradients and quadrupole couplings", "method": {"name": "r²SCAN", "program": "dft", "known_error": "These runs use the DFT code's usual PAW data, as the ground state did."}, "notes": ["The gradients are for atoms at rest. Vzz is the tensor's principal value of largest size. A coupling is the size of eQVzz/h, for the isotope's tabulated quadrupole moment Q (Stone, IAEA, INDC(NDS)-0833, 2021). A site's number counts its element's sites in the structure's order.", "Spin–orbit coupling is left out, which can move the gradients at and beside Hf and Pt. In our tests it moved some heavy elements' by next to nothing, and Bi's in Bi₂Se₃ by over half.", "The gradients are those of the magnetic state, whose order, uneven filling of the orbitals or slight distortion can give a site a gradient or an asymmetry that the structure's symmetry forbids. Where it makes a site's atoms differ, the largest is given. An NQR line leaves out the hyperfine field of that order, which would split it.", "The remaining notes are on the crystal's structure and ground state.", "r²SCAN can give a metal moments that are too large, or that the real one lacks, and can choose the wrong order."], "caution": "Some of these results are doubtful; see the notes after them.", "values": {"sites": {"Hf": {"Vzz_1e21_V_per_m2": -2.24, "asymmetry": 0.0, "isotope": "177Hf", "quadrupole_coupling_size_MHz": 182, "highest_NQR_line_MHz": 39.0}, "Mn": {"Vzz_1e21_V_per_m2": 0.04, "asymmetry": 0.0, "isotope": "55Mn", "quadrupole_coupling_size_MHz": 0.354, "highest_NQR_line_MHz": 0.106}, "Pt1": {"Vzz_1e21_V_per_m2": -11.0, "asymmetry": 0.0, "Vzz_axis": "along c"}, "Pt2": {"Vzz_1e21_V_per_m2": -3.25, "asymmetry": 0.35, "Vzz_axis": "at right angles to c"}, "Pt3": {"Vzz_1e21_V_per_m2": -1.91, "asymmetry": 0.0, "Vzz_axis": "along c"}, "Pt4": {"Vzz_1e21_V_per_m2": -5.5, "asymmetry": 0.01, "Vzz_axis": "at right angles to c"}}}, "structure": {"cell": {"a": 3.948, "c": 11.817}, "sites": [["Hf", "1a", 0, 0, 0], ["Mn", "2g", 0, 0, 0.3385], ["Pt", "1c", 0.5, 0.5, 0], ["Pt", "2e", 0, 0.5, 0.5], ["Pt", "2h", 0.5, 0.5, 0.3348], ["Pt", "4i", 0, 0.5, 0.17]], "relaxed_in": "r²SCAN", "starting_structure": "a calculated one from the Alexandria database"}, "ground_state": {"method": "r²SCAN", "program": "dft", "energy_above_hull_meV_per_atom": 8, "magnetic_order": "ferromagnetic"}, "notes_on_the_results": {"notes": ["At Pt2, a coarser mesh of k-points changes the gradient by 6%.", "At Pt3, a coarser mesh of k-points changes the gradient by 17%.", "By Löwdin's projections in the DFT code, Pt1's d orbitals hold 8.95 electrons, and dxy + dx²−y² − (dxz + dyz)/2 − dz² is 0.00, with z along the axis of Vzz; Pt2's d orbitals hold 9.02 electrons, and dxy + dx²−y² − (dxz + dyz)/2 − dz² is +0.09, with z along the axis of Vzz; Pt4's d orbitals hold 8.98 electrons, and dxy + dx²−y² − (dxz + dyz)/2 − dz² is +0.05, with z along the axis of Vzz. These counts move charge from anions to cations, so they compare only between sites with like neighbours, and to about 0.03 electron. A positive imbalance makes Vzz more positive, but uneven p orbitals, which aren't counted, often outweigh it.", "The gradient at Pt1, Pt2, Pt3 and Pt4 is what is left of large parts that cancel.", "At Hf and Mn, a coarser mesh of k-points may change the gradient by up to a quarter, or by 0.04 × 10²¹ V/m² where it is small.", "We haven't compared a gradient at Pt1, Pt2, Pt3 and Pt4 with measurement, so the known error doesn't cover it."]}, "run_times": {"this_property": ["r²SCAN single point with electric field gradients (12 atoms, 1,014 k-points, spin-polarised): 65 s on 16 vCPUs (Intel Xeon).", "r²SCAN single point with electric field gradients on a coarser k-mesh as a check (12 atoms, 486 k-points, spin-polarised): 4.5 min on 4 vCPUs (Intel Xeon).", "r²SCAN single point (12 atoms, 648 k-points, spin-polarised): 38 s on 16 vCPUs (AMD EPYC).", "Together these used 45 vCPU-minutes."]}}